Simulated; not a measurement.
{"formula": "La2Zn3Al6", "space_group": "P-62m", "property": "electric field gradients and quadrupole couplings", "method": {"name": "r²SCAN", "program": "dft", "known_error": "In our tests on 74 crystals, 83 quadrupole couplings of various elements lay typically 10% from the measured ones, and within 25% four times in five, though small ones can be far off."}, "notes": ["The gradients are for atoms at rest. Vzz is the tensor's principal value of largest size. A coupling is the size of eQVzz/h, for the isotope's tabulated quadrupole moment Q (Stone, IAEA, INDC(NDS)-0833, 2021). A site's number counts its element's sites in the structure's order."], "caution": "Some of these results are doubtful; see the notes after them.", "values": {"sites": {"La": {"Vzz_1e21_V_per_m2": -2.06, "asymmetry": 0.0, "isotope": "139La", "quadrupole_coupling_size_MHz": 10.3, "highest_NQR_line_MHz": 2.2}, "Zn": {"Vzz_1e21_V_per_m2": 0.54, "asymmetry": 0.78, "isotope": "67Zn", "quadrupole_coupling_size_MHz": 1.58, "highest_NQR_line_MHz": 0.434}, "Al1": {"Vzz_1e21_V_per_m2": -1.97, "asymmetry": 0.74, "Vzz_axis": "at right angles to c", "isotope": "27Al", "quadrupole_coupling_size_MHz": 6.98, "highest_NQR_line_MHz": 1.93}, "Al2": {"Vzz_1e21_V_per_m2": -1.49, "asymmetry": 0.85, "Vzz_axis": "at right angles to c", "isotope": "27Al", "quadrupole_coupling_size_MHz": 5.28, "highest_NQR_line_MHz": 1.43}}}, "structure": {"cell": {"a": 7.781, "c": 4.235}, "sites": [["La", "2c", "1/3", "2/3", 0], ["Zn", "3g", 0.3686, 0, 0.5], ["Al", "3f", 0.1935, 0, 0], ["Al", "3g", 0.6975, 0, 0.5]], "relaxed_in": "r²SCAN", "starting_structure": "a calculated one from the Alexandria database"}, "ground_state": {"method": "r²SCAN", "program": "dft", "energy_above_hull_meV_per_atom": 28, "magnetic_order": "none"}, "notes_on_the_results": {"notes": ["By Löwdin's projections, Al1's p orbital along the axis of Vzz holds 0.88 electrons, and the two across it 0.79 each on average; Al2's p orbital along the axis of Vzz holds 0.96 electrons, and the two across it 0.76 each on average. These counts move charge from anions to cations, so they compare only between sites with like neighbours, and to about 0.03 electron. In our tests an imbalance of under 0.2 electron followed the gradient poorly.", "At La and Zn, a coarser mesh of k-points may change the gradient by up to a quarter, or by 0.04 × 10²¹ V/m² where it is small.", "Where the asymmetry is near 1, Vzz's sign and axis say little."]}, "run_times": {"this_property": ["r²SCAN single point with electric field gradients, 2 runs (11 atoms): 15 s (588 k-points) and 31 s (960 k-points) on 4 vCPUs (AMD EPYC).", "r²SCAN single point (11 atoms, 588 k-points): 27 s on 4 vCPUs (AMD EPYC).", "Together these used 4.9 vCPU-minutes."]}}